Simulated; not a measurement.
{"formula": "Ca4BiAs2", "space_group": "I-42d", "property": "orbital make-up of the electronic states", "method": {"name": "r²SCAN+rVV10, with Löwdin's projections of the states", "program": "our DFT code", "known_error": "In our tests on 61 crystals, our DFT code and VASP agreed within 0.05 eV on a centre and 1 point on a share nine times in ten, but another choice of orbitals often changes a share by 10 to 60% of itself, and typically moves a centre by 0.1 eV, or by 0.3 for an early metal's d and 0.7 for a metal's p."}, "notes": ["Our DFT code projects the states on free atoms' orbitals, made orthogonal by Löwdin's method, and our own script averages over energy, so counts and shares are approximate.", "A shell's centre is the mean energy of the middle 80% of its filled states, over all its element's atoms, and its marks are the means around their 10% and 90% points. Its count includes its share of the bonds, so a formally empty shell has one too.", "Energies are from the Fermi level, and states are counted down to −17 eV. A shell may have gaps between its marks, so its centre is a mean and needn't be a level. Weight in a distant band can pull a mark far out, and the centre too.", "Densities of states are of both spins, and are converged to about 5%, except beside narrow peaks and in dips. Those at the Fermi level are averaged over about 0.1 eV, so beside a steep edge they take in its tail.", "The rest of the states lies in shells that aren't named, such as most elements' outer s, or in no orbital, as between the atoms. Most metals' empty p shells aren't projected on, so their neighbours' counts and shares take in part of that weight.", "The empty d shell of Ca is projected on for the shares, and not for the counts.", "The d shell of Ca is wide enough to take in part of the neighbours' states, so its weight at the Fermi level can be too high.", "These states are calculated without spin–orbit coupling, which would split Bi 6p."], "caution": "The crystal's structure or ground state is in some doubt; see the notes after the results.", "values": {"filled_shells": {"Bi 6s": {"electrons_per_atom": 1.8, "centre_eV": -10.0, "lower_mark_eV": -10.3, "upper_mark_eV": -9.0}, "Bi 6p": {"electrons_per_atom": 4.7, "centre_eV": -1.26, "lower_mark_eV": -2.7, "upper_mark_eV": -0.2}, "As 4s": {"electrons_per_atom": 1.8, "centre_eV": -9.47, "lower_mark_eV": -9.7, "upper_mark_eV": -8.8}, "As 4p": {"electrons_per_atom": 4.8, "centre_eV": -1.34, "lower_mark_eV": -2.6, "upper_mark_eV": -0.4}}, "states_at_the_fermi_level_per_eV_per_atom": 0.68, "mean_states_per_eV_per_atom_in_ranges_from_the_fermi_level": {"−1.5 to 0 eV": 0.94, "−0.3 to 0 eV": 0.69, "0 to 0.3 eV": 0.39, "0 to 1.5 eV": 0.096}, "shares_at_the_fermi_level_percent": {"As 4p": 40, "Bi 6p": 33, "Ca 3d": 24, "the rest": 3}, "states_at_the_fermi_level_per_eV_per_atom_of_its_element": {"Ca 3d": 0.28, "Bi 6s": 0.005, "Bi 6p": 1.57, "As 4s": 0.006, "As 4p": 0.95}}, "structure": {"cell": {"a": 9.175, "c": 9.037}, "sites": [["Ca", "16e", 0.0741, 0.1721, 0.314], ["Bi", "4a", 0, 0, 0], ["As", "8d", 0.3722, 0.25, 0.125]], "relaxed_in": "r²SCAN+rVV10", "starting_structure": "a calculated one from the Alexandria database"}, "ground_state": {"method": "r²SCAN+rVV10", "program": "our DFT code", "energy_above_hull_meV_per_atom": 57, "magnetic_order": "none"}, "notes_on_the_results": {"notes": ["Within 1.5 eV of the Fermi level the density of states, per eV and atom and averaged over about 0.1 eV, is highest (1.24) at −1.35 eV. It stays above half of that from −1.68 to −1.18 eV, which reaches beyond those 1.5 eV. Within 1.5 eV of the Fermi level it is lowest (0.000) at +1.45 eV.", "The remaining notes are on the crystal's structure and ground state.", "Spin–orbit coupling takes the ground state's density of states at the Fermi level from 0.68 to 0.52 per eV per atom. So large a change may come from a sharp peak, and is then unreliable."]}, "run_times": {"this_property": ["Our DFT code, r²SCAN+rVV10 single point with density of states, 2 runs (14 atoms, 6×6×6 k-mesh, 10×10×10 k-mesh for the density of states): 40 to 42 s each on 16 vCPUs (AMD EPYC).", "Of these, the runs added for the analysis of the shells (methods run: r²SCAN+rVV10) used 11 vCPU-minutes.", "Of these, the runs added for the analysis of the Fermi level (methods run: r²SCAN+rVV10) used 11 vCPU-minutes.", "A calculation may also rest on runs that weren't added for it."]}}